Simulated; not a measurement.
{"fragment": "Cl", "formula": "Cl", "covered_by": "CO*, 6 in the cell, or 5.8 a nm²", "face": "Ir(111)", "about": "Part of a network of reactions for the thermal atomic layer deposition of Ir on itself. The slab was cut from the crystal at rev-vdW-DF2's lattice (a = 3.859 Å), and is 11.1 Å thick, with its lowest 67% of atoms held. In rev-vdW-DF2's tests of this slab with Cl, CO and an adatom, a finer k-mesh than the energies' moved an energy of adsorption by up to 0.02 eV (1.0%), a wider cell (where the site was the same) by 0.05 eV (2.3%), and more held layers by 0.06 eV (2.9%), where the percentages are of those energies' mean size.", "method": "Plane-wave PAW DFT in our DFT code. rev-vdW-DF2 made the structures and vibrations, from starts that learned potentials proposed, and r²SCAN+rVV10, optB88-vdW and RPBE are single points on those structures. optB88-vdW is close kin to rev-vdW-DF2, so their agreement shows little. RPBE has no dispersion, so it binds large fragments too weakly, to the slab and to each other. A star marks what is adsorbed. Energies are electronic, with no zero-point energy unless they say so. PET-MAD ran with D3 dispersion. The slab is Ir96, with its lowest 64 atoms held, in a cell of 1.03 nm² by 27.5 Å, with a dipole correction. Its k-mesh is 2×2 shifted for structures and 3×3 shifted for energies, which are extrapolated from a Gaussian smearing of 0.2 eV. Each energy had a search for lower electronic states. rev-vdW-DF2's also tested for a magnet, and the other methods have spin only where it found one. In a bond or a structure the slab's atoms are marked (s) and the layer's (l), and z is from the slab's highest atom under the layer alone. Atoms count as bonded within 1.22 times the sum of their covalent radii plus 0.1 Å, and hollows of different stacking aren't told apart. Wavenumbers are with the slab held still, so by the reduced mass the stretch of a bond to one of its atoms is too low, by up to about half where that atom is much the lighter. The layer is held still too, so the stretch of a heavy atom's bond to one of its light atoms can be several times too low. The layer's copies are spectators, and whatever the equation names is added to them. Every structure has that same count, which stay whole on the slab but are arranged anew, and its energy is taken against the layer alone, as its own search arranged it, which needn't be the lowest way. What is added can squeeze the spectators into the rest of a small cell, which can cost more than on a wide face at this coverage. Only a metal atom that is added, bare or in a complex, may bond to spectators, and not if one of its ligands is their like. Any other bond to one counts as another species, and so as another step. Whether such a layer would form, or last at a process's temperature, isn't tested here.", "the_layer_alone_in_rev-vdW-DF2": {"copies_by_their_bonds": {"C to 1 Ir": 6}}, "known_errors": ["Against 9 binding energies of H, O and small molecules on Ru, Rh and Ir, derived from measurements, the mean absolute error was 0.33 eV (29% of the mean size) in rev-vdW-DF2, 0.49 (43%) in r²SCAN+rVV10, 0.33 (29%) in optB88-vdW and 0.29 (25%) in RPBE. In rev-vdW-DF2, all of them were too strong. RPBE's error is mostly that of NH₃ and two alkanes, which it binds too weakly or not at all. In rev-vdW-DF2, 7 differences between them of over 0.2 eV (0.61 on average) were 25% off, and 100% had the right sign. So rev-vdW-DF2 missed our pass mark (0.2 eV and 25%, with differences under 50% off and 85% right in sign). Trends between faces are barely tested. No measured case had a halogen, a precursor or a large ligand, or was on Mo or a compound.", "That check is of clean faces. Among spectators only two values were checked, water's binding among O on Ru and CO's barrier to burning among O on Rh (with 0.44 of a layer, against the measured 0.5), and the mean absolute error was 0.18 eV (20% of the mean size) in rev-vdW-DF2, 0.33 (37%) in r²SCAN+rVV10, 0.18 (21%) in optB88-vdW and 0.27 (30%) in RPBE. These are too few for a pass.", "A lower arrangement may exist. A fragment that is no step's reactant has seldom had such a start.", "Of 161 random states and tops on covered faces, a search twice as long from another seed found one lower by over 0.1 eV for 29 (18%), by 1.12 eV at most, and only a higher one for 25. It found one for 1 of the 2 that had none.", "In 14 random cases with no spin in the narrower cells, VASP's r²SCAN+rVV10 gave the saddles' heights over their two ends within 0.008 eV of this program's on average (1.0% of their mean size), and 0.04 eV at worst."], "search": "The learned potential PET-MAD relaxed 56 starts, and then 32 changes to the lowest. Another learned potential relaxed the lowest again. DFT relaxed 5 of the proposed structures.", "reaction": "Cl(g) → Cl*", "its_energy_eV": {"covered": {"rev-vdW-DF2": -3.06, "r²SCAN+rVV10": -3.21, "optB88-vdW": -3.01, "RPBE": -2.34, "range": "0.87 eV, 30% of their mean size (0.20 eV without RPBE)", "signs": "agree"}, "clean": {"rev-vdW-DF2": -3.22, "r²SCAN+rVV10": -3.4, "optB88-vdW": -3.12, "RPBE": -2.56}}, "rise_from_the_clean_face_eV": {"rev-vdW-DF2": 0.16, "r²SCAN+rVV10": 0.19, "optB88-vdW": 0.11, "RPBE": 0.23, "range": "0.12 eV, 70% of their mean size (0.08 eV without RPBE)", "signs": "agree"}, "in_rev-vdW-DF2": {"bonded": "Cl to 2 Ir", "bonded_on_the_clean_face": "Cl to 3 Ir", "bonds_to_the_slab_Å": {"Cl1–Ir(s)": [2.47, 2.48]}, "bader_charge_e": -0.34, "work_function_eV": {"the_layer_alone": 6.11, "with_it": 6.11}, "wavenumbers_cm-1": "48 124 232", "to_the_nearest_spectators_Å": ["Cl1–C(l) 3.56", "Cl1–C(l) 3.58", "Cl1–C(l) 3.78"], "structure_Å": "Cl1 0.00 0.00 1.85; Ir(s) -0.56 -1.25 -0.22; Ir(s) 0.78 1.11 -0.22; C(l) -3.33 -1.26 1.84; C(l) 0.56 -3.54 1.83; C(l) 3.66 0.93 1.84"}, "run_times": ["a search for a fragment's layers with the learned potential PET-MAD (136 atoms): 3,047 s on 16 vCPUs (AMD EPYC).", "anneals by molecular dynamics, and relaxations with a learned potential, and not DFT (108 atoms): 97 s on one shared H100.", "relaxations with a learned potential, and not DFT, 2 runs (108 to 109 atoms): 1 to 2 s each on one shared H100.", "rev-vdW-DF2 relaxation of a slab in our DFT code, 10 runs (108 to 109 atoms): 86 to 228 s each on 16 vCPUs (AMD EPYC, Intel Xeon).", "rev-vdW-DF2 single point on a slab in our DFT code, with a search for lower electronic states, 3 runs (108 to 109 atoms): 54 to 659 s each on 16 vCPUs (AMD EPYC).", "a search for a fragment's poses with the learned potential PET-MAD (97 atoms): 55 s on 16 vCPUs (AMD EPYC).", "a search for a fragment's poses among spectators with the learned potential PET-MAD (109 atoms): 317 s on 16 vCPUs (AMD EPYC).", "r²SCAN+rVV10 single point on a slab in our DFT code, with a search for lower electronic states, 2 runs (108 to 109 atoms): 230 to 294 s each on 16 vCPUs (AMD EPYC).", "optB88-vdW single point on a slab in our DFT code, with a search for lower electronic states, 2 runs (108 to 109 atoms): 79 to 80 s each on 16 vCPUs (AMD EPYC).", "RPBE single point on a slab in our DFT code, with a search for lower electronic states, 2 runs (108 to 109 atoms): 45 to 129 s each on 16 vCPUs (AMD EPYC).", "rev-vdW-DF2 force constants of an adsorbate by finite differences in our DFT code (109 atoms): 142 s on 16 vCPUs (AMD EPYC)."]}